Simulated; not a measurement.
{"formula": "Na3RhTi2S6", "space_group": "C2/m", "property": "electric field gradients and quadrupole couplings", "method": {"name": "r²SCAN", "program": "dft", "known_error": "In our tests on 74 crystals, none a known magnet or with a U, 83 quadrupole couplings lay typically 10% from the measured ones, but small ones can be far off, and in four salts with nearly degenerate d orbitals Fe's Mössbauer splittings were mostly 1.6 to 3 times too large."}, "notes": ["The gradients are for atoms at rest. Vzz is the tensor's principal value of largest size. A coupling is the size of eQVzz/h, for the isotope's tabulated quadrupole moment Q (Stone, IAEA, INDC(NDS)-0833, 2021). A site's number counts its element's sites in the structure's order.", "The gradients are those of the magnetic state, whose order, uneven filling of the orbitals or slight distortion can give a site a gradient or an asymmetry that the structure's symmetry forbids. Where it makes a site's atoms differ, the largest is given. An NQR line leaves out the hyperfine field of that order, which would split it.", "The remaining notes are on the crystal's structure and ground state.", "r²SCAN can choose the wrong magnetic order, or give one to a crystal that really has none."], "caution": "Some of these results are doubtful; see the notes after them.", "values": {"sites": {"Na1": {"Vzz_1e21_V_per_m2": 0.68, "asymmetry": 0.82, "Vzz_axis": "at 85° to its shortest bond (to S)", "isotope": "23Na", "quadrupole_coupling_size_MHz": 1.7, "highest_NQR_line_MHz": 0.943}, "Na2": {"Vzz_1e21_V_per_m2": -0.62, "asymmetry": 0.06, "Vzz_axis": "at 65° to its shortest bond (to S)", "isotope": "23Na", "quadrupole_coupling_size_MHz": 1.56, "highest_NQR_line_MHz": 0.782}, "Na3": {"Vzz_1e21_V_per_m2": -0.5, "asymmetry": 0.44, "Vzz_axis": "at 50° to its shortest bond (to S)", "isotope": "23Na", "quadrupole_coupling_size_MHz": 1.25, "highest_NQR_line_MHz": 0.644}, "Na4": {"Vzz_1e21_V_per_m2": -0.69, "asymmetry": 0.28, "Vzz_axis": "at 23° to its shortest bond (to S)", "isotope": "23Na", "quadrupole_coupling_size_MHz": 1.72, "highest_NQR_line_MHz": 0.873}, "Rh": {"Vzz_1e21_V_per_m2": 1.59, "asymmetry": 0.54}, "Ti": {"Vzz_1e21_V_per_m2": -2.61, "asymmetry": 0.29, "isotope": "49Ti", "quadrupole_coupling_size_MHz": 15.6, "highest_NQR_line_MHz": 3.31}, "S1": {"Vzz_1e21_V_per_m2": 8.15, "asymmetry": 0.15, "isotope": "33S", "quadrupole_coupling_size_MHz": 13.7, "highest_NQR_line_MHz": 6.86}, "S2": {"Vzz_1e21_V_per_m2": 7.38, "asymmetry": 0.21, "isotope": "33S", "quadrupole_coupling_size_MHz": 12.4, "highest_NQR_line_MHz": 6.24}, "S3": {"Vzz_1e21_V_per_m2": 6.66, "asymmetry": 0.24, "isotope": "33S", "quadrupole_coupling_size_MHz": 11.2, "highest_NQR_line_MHz": 5.64}, "S4": {"Vzz_1e21_V_per_m2": 8.18, "asymmetry": 0.13, "isotope": "33S", "quadrupole_coupling_size_MHz": 13.7, "highest_NQR_line_MHz": 6.88}}}, "structure": {"cell": {"a": 13.331, "b": 10.73, "c": 6.154, "beta": 98.62}, "sites": [["Na", "2a", 0, 0, 0], ["Na", "2d", 0, 0.5, 0.5], ["Na", "4g", 0, 0.3305, 0], ["Na", "4h", 0, 0.1707, 0.5], ["Rh", "4i", 0.2485, 0, 0.759], ["Ti", "8j", 0.2491, 0.159, 0.2309], ["S", "4i", 0.1484, 0, 0.3982], ["S", "4i", 0.3604, 0, 0.1112], ["S", "8j", 0.1422, 0.1643, 0.875], ["S", "8j", 0.1528, 0.3385, 0.3776]], "relaxed_in": "r²SCAN", "starting_structure": "a calculated one from the Alexandria database"}, "ground_state": {"method": "r²SCAN", "program": "dft", "energy_above_hull_meV_per_atom": 30, "magnetic_order": "ferromagnetic", "kind_of_order_is_decided_in_this_method": false}, "notes_on_the_results": {"notes": ["Where the asymmetry is near 1, Vzz's sign and axis say little.", "The remaining notes are on the crystal's structure and ground state.", "The crystal's relaxation began in space group C2/m with 12 atoms in the primitive cell, and didn't keep that symmetry.", "The magnetic order is undecided, since an order that lay near or below parallel spins in rougher runs has no final run on this structure.", "Calculated moments can open a gap as narrow as this crystal's in one that is really a metal, as r²SCAN's do in TaSe₂, though a real gap may also be wider."]}, "run_times": {"this_property": ["r²SCAN single point with electric field gradients (48 atoms, 48 k-points, spin-polarised): 1.9 min on 16 vCPUs (Intel Xeon)."]}}